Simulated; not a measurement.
{"formula": "TiF3", "space_group": "Cmmm", "property": "altermagnetism and spin splitting", "method": {"name": "r²SCAN+U (U = 1.4 eV on Ti)", "program": "dft", "known_error": "Its classing of a given order agreed with a second analysis for all 137 antiferromagnets in our tests, so it is as sure as the calculated order and structure."}, "notes": ["The remaining notes are on the crystal's structure and ground state.", "In our tests on five chlorides and bromides, the gap in r²SCAN with a U was up to 1.5 eV too narrow. We have tested no fluoride, whose gap may be several eV too narrow.", "r²SCAN+U can choose the wrong magnetic order, or give one to a crystal that really has none.", "A U can give moments to a compound with one d electron that really has none, as it does the metal SrVO₃, and VO₂, whose ions really pair.", "With a U, an order of the d orbitals can distort a crystal far more than it really does."], "structure": {"cell": {"a": 5.422, "b": 5.707, "c": 3.971}, "sites": [["Ti", "2a", 0, 0, 0], ["F", "2d", 0, 0, 0.5], ["F", "4e", 0.25, 0.25, 0]], "relaxed_in": "r²SCAN+U (U = 1.4 eV on Ti)", "starting_structure": "a calculated one from the Materials Project"}, "values": {"is_altermagnet": false, "largest_spin_moment_within_a_sphere_μB": 0.72}, "ground_state": {"method": "r²SCAN+U", "program": "dft", "energy_above_hull_meV_per_atom": 19, "magnetic_order": "antiferromagnetic"}, "notes_on_the_results": {"notes": ["In the calculated order, spins are opposed in all of the Ti–Ti pairs at 3.94 Å and in all at 3.97 Å. The real crystal's pattern can be another.", "It isn't an altermagnet, since a translation takes one spin's atoms to the other's, which makes the two spins' bands the same at every k-point. None of the orders that were searched is one.", "The remaining notes are on the crystal's structure and ground state.", "The crystal's relaxation began in space group Pm-3m with 4 atoms in the primitive cell, and didn't keep that symmetry.", "The crystal lies 19 meV per atom above another structure of this formula, one from the Materials Project in space group C2/c."]}}